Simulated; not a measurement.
{"formula": "AgFe3(CO3)4", "space_group": "R32", "property": "altermagnetism and spin splitting", "method": {"name": "r²SCAN+U (U = 2.5 eV on Fe)", "program": "dft", "known_error": "Its classing of a given order agreed with a second analysis for all 137 antiferromagnets in our tests, so it is as sure as the calculated order and structure."}, "notes": ["The remaining notes are on the crystal's structure and ground state.", "r²SCAN+U can choose the wrong magnetic order, or give one to a crystal that really has none."], "caution": "The crystal's structure or ground state is in some doubt; see the notes after the results.", "values": {"is_altermagnet": false, "largest_spin_moment_within_a_sphere_μB": 3.68}, "structure": {"cell": {"a": 9.571, "c": 7.894}, "sites": [["Ag", "3a", 0, 0, 0], ["Fe", "9d", 0.5423, 0, 0], ["C", "3b", 0, 0, 0.5], ["C", "9e", 0.4565, 0, 0.5], ["O", "9e", 0.5925, 0, 0.5], ["O", "9e", 0.8659, 0, 0.5], ["O", "18f", 0.0071, 0.2075, 0.1913]], "relaxed_in": "r²SCAN+U (U = 2.5 eV on Fe)", "starting_structure": "a calculated one from the Alexandria database"}, "ground_state": {"method": "r²SCAN+U", "program": "dft", "energy_above_hull_meV_per_atom": 28, "magnetic_order": "antiferromagnetic"}, "notes_on_the_results": {"notes": ["In the calculated order, spins are parallel out to 3.34 Å, and opposed in 2/3 of the Fe–Fe pairs at 4.35 Å and in 2/3 at 4.84 Å. The real crystal's pattern can be another.", "It isn't an altermagnet, since a translation takes one spin's atoms to the other's, which makes the two spins' bands the same at every k-point. None of the orders that were searched is one.", "The remaining notes are on the crystal's structure and ground state.", "The ground state's Fermi level lies about 0.2 eV above a gap of about 0.6 eV, with 4 electrons between them for every 40 atoms, and less than 0.1 eV below a gap of about 2.1 eV, with 2 holes between them for every 40 atoms. A functional without exact exchange, or a high symmetry, can spread out a carrier that the real crystal traps.", "The crystal comes out as a metal with its U, which suits insulators: a U favours moments, and an order of charges or orbitals that would open a gap can be missed."]}}